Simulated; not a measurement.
{"formula": "ErIBr2", "space_group": "C2/m", "property": "refractive index and optical absorption", "method": {"name": "r²SCAN+rVV10 by independent particles, moved to HSE06's gap, without excitons, local fields, phonons or spin–orbit coupling", "program": "our DFT code", "known_error": "We have no test with 4f electrons held in the core, and in our tests on 54 other crystals with direct gaps over 1.2 eV, it missed the refractive index measured below the gap by 3% on average."}, "notes": ["Local fields would lower the index and the absorption most for light polarised perpendicular to its layers. In our tests on four layered semiconductors, that index less the one within the layers was 0.2 to 0.6 too high, so a large birefringence may be half the real one, and a small one many times too small or of the wrong sign. If p, d or f levels of I form a band edge, spin–orbit coupling mixes them, which can brighten a weak or forbidden transition, though not one that parity forbids, and can shrink the spread between polarisations. The 4f electrons of Er are held in the core, so every transition from or to them is missing, and the real crystal can absorb light below these onsets.", "The onsets rest on HSE06's gap, which is too narrow in such halides, and leave out excitons, which lower a real edge and so take back part of that error. In our tests on five, that gap lay from 1.5 eV under the measured edge of absorption to 0.3 above it.", "Coordinates of k are in the reciprocal axes of the conventional cell.", "The remaining notes are on the crystal's structure and ground state.", "Er is calculated as trivalent, with its 4f electrons held in the core, so their moment and levels are left out. Its PAW file is pslibrary's, regenerated with an added f projector that was set by agreement with VASP.", "The gap in r²SCAN+rVV10 is usually too narrow, but the 4f levels that are left out, above all Pr's and Tb's, can really lie inside a wide gap, and make the real one narrower still.", "With spin–orbit coupling a gap in r²SCAN+rVV10 is usually too narrow, so it needn't be nearer the real one than the gap without.", "The ground state's values with spin–orbit coupling are our DFT code's without it, plus the changes that VASP finds in r²SCAN, since our DFT code can't add it with our PAW files that hold 4f electrons in the core."], "caution": "Some of these results are doubtful; see the notes after them.", "structure": {"cell": {"a": 6.984, "b": 12.694, "c": 6.848, "beta": 106.43}, "sites": [["Er", "4g", 0, 0.1689, 0], ["I", "4i", 0.2348, 0, 0.2674], ["Br", "8j", 0.2574, 0.1804, 0.7598]], "relaxed_in": "r²SCAN+rVV10", "starting_structure": "a calculated one, made by putting other elements into a structure from the Materials Project or the Crystallography Open Database and relaxing it with the learned potential PET-OMat"}, "values": {"refractive_index_at_long_wavelengths": 1.95, "electronic_permittivity": 3.78, "refractive_index_at_589_nm": 2.0, "refractive_index_at_589_nm_by_polarisation": {"at 27° from c": 1.96, "at 44° from a": 2.02, "along b": 2.03}, "birefringence_at_long_wavelengths": 0.065, "birefringence_at_589_nm": 0.078, "abbe_number": 23, "onset_of_direct_absorption_at_1_per_μm_eV": 4.62, "onset_above_band_gap_eV": 0.38, "onset_of_direct_absorption_at_10_per_μm_eV": 4.75, "direct_absorption_at_589_nm_per_μm": 0, "efficiency_of_an_ideal_solar_cell_0.5_μm_thick_by_direct_absorption_percent": 0.0}, "ground_state": {"method": "r²SCAN+rVV10", "program": "our DFT code", "energy_above_hull_meV_per_atom": 2, "magnetic_order_without_4f_moments": "none"}, "notes_on_the_results": {"notes": ["Every transition is moved up by 0.63 eV, which makes the least direct gap 4.50 eV, as in HSE06. The band gap in HSE06 is 4.24 eV, and without phonons nothing is absorbed between the two.", "The transition across r²SCAN+rVV10's least direct gap, at a point near k = (0.08, 1, 0), is weak: its Kane energy 2|p|²/m is 0.13 eV, as a mean over polarisations. The first transition at that point whose mean Kane energy is 1 eV or more lies 0.24 eV higher.", "Some polarisation reaches 1 per μm at 4.58 eV, and at 4.70 eV all of them do, a spread of 0.12 eV. The first polarisation lies at 47° from c and the last at 31° from a, 90° apart.", "Up to 11 eV, the mean ε₂, smoothed by 0.1 eV, has peaks of 4.4 at 5.4 eV and 5.7 at 8.4 eV.", "Spin–orbit coupling, which is left out, narrows the least direct gap by an estimated 0.13 eV, and may move the onsets by as much.", "The remaining notes are on the crystal's structure and ground state.", "The ground state's band edges weren't searched for again with spin–orbit coupling, so its gap with that may be too wide."]}, "run_times": {"this_property": ["Our DFT code, HSE06 single point with band energies (8 atoms, 3×3×3 k-mesh, bands at 8 k-points): 2.7 min on 16 vCPUs (Intel Xeon).", "Our DFT code, r²SCAN+rVV10 single point with independent-particle optics (8 atoms, 4×4×4 k-mesh, 102 bands, k·p interpolation between the k-points): 1.7 min on 4 vCPUs (Intel Xeon).", "Our DFT code, r²SCAN+rVV10 single point with independent-particle optics (8 atoms, 4×4×4 k-mesh, 1 k-point for the optics, 34 empty bands): 44 s on 4 vCPUs (Intel Xeon).", "Together these used 54 vCPU-minutes."]}}